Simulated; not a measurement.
{"formula": "Ag3GeF8", "space_group": "C222", "property": "Bader charges", "method": {"name": "r²SCAN, with Bader's analysis of the density", "program": "our DFT code", "known_error": "In our tests on over 100 crystals, our DFT code's and VASP's mean charges of an element differed by 0.01 e in the median, and by about 0.3 e at most, in perchlorates, where our DFT code's match a calculation with all the electrons."}, "notes": ["Sites are numbered by element in the order of the structure's list, and are given only where an element's atoms differ by 0.05 e or more.", "A Bader charge is not an oxidation state: in a salt it's usually smaller, and in an alloy it also counts how the atoms share the space.", "Our own script averages the atoms' charges, and gives any maximum of the density on a bond between two like atoms of a non-metal or metalloid to those atoms.", "Electrons between the atoms, as in an electride, count as an atom's unless the density has a maximum there.", "The remaining notes are on the crystal's structure and ground state.", "Without a U, r²SCAN can turn an insulating oxide or halide with moments into a metal.", "r²SCAN can give a metal moments that are too large, or that the real one lacks, and can choose the wrong order."], "caution": "The crystal's structure or ground state is in some doubt; see the notes after the results.", "structure": {"cell": {"a": 5.557, "b": 10.67, "c": 6.798}, "sites": [["Ag", "2a", 0, 0, 0], ["Ag", "4k", 0.25, 0.25, 0.7567], ["Ge", "2d", 0, 0, 0.5], ["F", "4g", 0, 0.202, 0], ["F", "4h", 0, 0.1726, 0.5], ["F", "8l", 0.2267, 0.0054, 0.6876]], "relaxed_in": "r²SCAN", "starting_structure": "a calculated one from the Alexandria database"}, "values": {"mean_charges_e": {"Ag": 0.98, "Ge": 2.78, "F": -0.72}, "charges_of_unlike_sites_e": {"F1": -0.66, "F2": -0.73, "F3": -0.73}, "mean_basin_volumes_Å3": {"Ag": 19.9, "Ge": 5.5, "F": 15.0}}, "ground_state": {"method": "r²SCAN", "program": "our DFT code", "energy_above_hull_meV_per_atom": 61, "magnetic_order": "ferromagnetic", "kind_of_order_is_decided_in_this_method": false}, "notes_on_the_results": {"notes": ["The basins leave out 8% of the cell, where the density is under 0.001 electrons per bohr³.", "The remaining notes are on the crystal's structure and ground state.", "The magnetic order is undecided, since the lowest states are too close to rank with confidence.", "The ground state's Fermi level lies about 0.5 eV below a gap of about 1.8 eV, with 1 hole between them for every 12 atoms."]}, "run_times": {"this_property": ["Our DFT code, r²SCAN single point with Bader charges (12 atoms, 480 k-points, spin-polarised): 53 s on 16 vCPUs (AMD EPYC)."]}}